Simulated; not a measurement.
{"formula": "K2FeNp3O12", "space_group": "P-1", "property": "Mössbauer parameters", "of": {"nucleus": "237Np"}, "method": {"name": "r²SCAN", "program": "dft", "known_error": "In our tests its isomer shifts missed 6 measured ones by 6 mm/s on average, of a range of 92."}, "notes": ["The parameters are for atoms at rest. They are calculated with harder PAW data than usual. Velocities are for the γ ray of 59.54 keV. They are calculated without the U, on the structure and in the magnetic order that r²SCAN+U gave. The coupling is eQVzz, for the ground level's tabulated quadrupole moment Q of +3886 mb (Stone, IAEA, INDC(NDS)-0833, 2021). A site's number counts its element's sites in the structure's order.", "The isomer shift is against NpAl₂, from the density at the nucleus by a straight line that is fitted to the measured shifts of 6 sites. So few sites, of which only one is in a metal, make the known error itself unsure. The one of Np(VI) was missed by 16 mm/s when it was left out of the fit. We haven't compared this nucleus's calculated couplings with measured ones.", "Spin–orbit coupling is left out, which can move the gradients at and beside Np. In our tests it moved some heavy elements' by next to nothing, and Bi's in Bi₂Se₃ by over half.", "The gradients are those of the magnetic state, whose order, uneven filling of the orbitals or slight distortion can give a site a gradient or an asymmetry that the structure's symmetry forbids.", "The remaining notes are on the crystal's structure and ground state.", "The ground state's moments on neptunium are the spins alone, without the orbital moments that spin–orbit coupling brings. The real moments on neptunium, and their order, may be quite different, or they may vanish.", "In our tests on oxides, the gap in r²SCAN with a U missed measured ones by 0.5 eV on average, and was about as often too wide as too narrow.", "With spin–orbit coupling a gap in r²SCAN+U is usually too narrow, so it needn't be nearer the real one than the gap without.", "r²SCAN+U can choose the wrong magnetic order, or give one to a crystal that really has none.", "With a U, an order of the d orbitals can distort a crystal far more than it really does."], "caution": "The crystal's structure or ground state is in some doubt; see the notes after the results.", "structure": {"cell": {"a": 7.402, "b": 7.444, "c": 7.447, "alpha": 64.08, "beta": 63.79, "gamma": 64.19}, "sites": [["K", "2i", 0.4876, 0.6866, 0.6861], ["Fe", "1a", 0, 0, 0], ["Np", "1b", 0, 0, 0.5], ["Np", "1c", 0, 0.5, 0], ["Np", "1d", 0.5, 0, 0], ["O", "2i", 0.0585, 0.0532, 0.6966], ["O", "2i", 0.0682, 0.6904, 0.0497], ["O", "2i", 0.0753, 0.6548, 0.7038], ["O", "2i", 0.3039, 0.9481, 0.935], ["O", "2i", 0.3099, 0.9363, 0.3397], ["O", "2i", 0.3341, 0.3103, 0.9481]], "relaxed_in": "r²SCAN+U (U = 2.5 eV on Fe and 1 eV on Np)", "starting_structure": "a calculated one from the Alexandria database"}, "values": {"sites": {"Np1": {"isomer_shift_mm_per_s": -57, "quadrupole_coupling_mm_per_s": null}, "Np2": {"isomer_shift_mm_per_s": -81, "quadrupole_coupling_mm_per_s": null}, "Np3": {"isomer_shift_mm_per_s": -59, "quadrupole_coupling_mm_per_s": null}}, "mean_isomer_shift_mm_per_s": -66}, "ground_state": {"method": "r²SCAN+U", "program": "dft", "energy_above_hull_meV_per_atom": 83, "magnetic_order": "ferromagnetic"}, "notes_on_the_results": {"notes": ["At Np1 the calculation gives a quadrupole coupling eQVzz of −47.36 mm/s, from Vzz = −24.2 at 74° to its shortest bond (to O) and η = 0.96, with Vzz in 10²¹ V/m².", "At Np2 the calculation gives a quadrupole coupling eQVzz of −97.57 mm/s, from Vzz = −49.9 at 87° to its shortest bond (to O) and η = 0.31, with Vzz in 10²¹ V/m².", "At Np3 the calculation gives a quadrupole coupling eQVzz of +44.27 mm/s, from Vzz = +22.6 towards a neighbouring O and η = 0.18, with Vzz in 10²¹ V/m².", "No quadrupole coupling is given as a value, since the f shell may be partly filled, and this calculation can't be relied on for which of its orbitals are filled.", "No hyperfine field is given, since at Np it usually comes mostly from the 5f electrons' orbital moment, which needs spin–orbit coupling.", "The remaining notes are on the crystal's structure and ground state.", "The crystal's relaxation began in space group R-3m with 18 atoms in the primitive cell, and didn't keep that symmetry.", "The electrons with a U may settle in several states, and this is the lowest that a search found in this cell."]}, "run_times": {"this_property": ["r²SCAN single point, 2 runs (18 atoms, spin-polarised): 14 s (3×3×3 k-mesh) and 2.2 min (5×5×5 k-mesh) on 16 vCPUs.", "r²SCAN single point with electric field gradients (18 atoms, 5×5×5 k-mesh, spin-polarised, 800 eV cutoff): 71 s on 16 vCPUs (AMD EPYC).", "Together these used 57 vCPU-minutes."]}}